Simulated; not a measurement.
{"formula": "CrZn2Al", "space_group": "P4/mmm", "property": "magnetocrystalline anisotropy and orbital moments", "method": {"name": "r²SCAN with spin–orbit coupling, in the projected form, by second variation, summed by tetrahedra", "program": "dft", "known_error": "On 20 ferromagnetic metals in our tests, given their measured structures and orders, it had the measured easy direction for 16 and the anisotropy constant within a factor of two for 10, but another order can reverse its sign. r²SCAN has no unique form for spins that can tilt. On 60 random magnets with small cells, in the DFT code but with smearing, older PAW data and coarser k-meshes, the spin–orbit part in its multicollinear form, which we trust less, differed from the projected form's by a median of 21%, and had the other sign for 6. In the projected form, second variation came within 10% of self-consistent runs for 56 of the 58 of those that had both."}, "notes": ["In the calculated order, spins are opposed in all of the Cr–Cr pairs at 3.76 Å and in none at 3.88 Å. The real crystal's pattern can be another.", "The anisotropy is for 0 K, and includes the dipolar energy. We haven't tested the orbital moments against measurements.", "The remaining notes are on the crystal's structure and ground state.", "r²SCAN puts the magnetic metals Cr, Fe and Co too low in energy beside many of their compounds, so one that has been made can seem unstable, most of all where that element is among its competing phases.", "r²SCAN can give a metal moments that are too large, or that the real one lacks, and can choose the wrong order."], "values": {"anisotropy_constant_MJ_per_m3": -0.12, "anisotropy_energy_meV_per_magnetic_atom": -0.042, "easy_plane_at_right_angles_to": "c", "direction_is_clear_of_the_k_point_error": true, "orbital_moments_μB": {"spins along c": {"Cr": -0.013}, "spins along a": {"Cr": -0.015}}}, "structure": {"cell": {"a": 3.881, "c": 3.761}, "sites": [["Cr", "1a", 0, 0, 0], ["Zn", "2e", 0, 0.5, 0.5], ["Al", "1c", 0.5, 0.5, 0]], "relaxed_in": "r²SCAN", "starting_structure": "a calculated one from the Alexandria database"}, "ground_state": {"method": "r²SCAN", "program": "dft", "energy_above_hull_meV_per_atom": 41, "magnetic_order": "antiferromagnetic"}, "notes_on_the_results": {"notes": ["Spin–orbit coupling is added to the collinear state by second variation. In r²SCAN the spin moments within atomic spheres are Cr ±3.05, Al ±0.09 μB.", "The spins lie in the plane at right angles to c. Along c they cost 0.042 meV per magnetic atom more, so K = −0.118 MJ/m³, to within about 0.007 from the k-points and how they are summed.", "In meV per magnetic atom, the energy along a less that along c is made of +0.017 from spin–orbit coupling in second variation with smearing, +0.000 from removing the smearing and −0.059 from the dipolar fields between the atoms (without a sample's shape). Half the change in each element's spin–orbit energy is Cr +0.022, Zn +0.001, Al −0.005. That splits what two elements cause together equally between them, and would add up to the first part if second order were exact.", "Orbital moments are means over a site's atoms, projected on orthogonalised (Löwdin) atomic orbitals, in second variation, and positive where parallel to the atom's spin.", "The dipolar part is summed over the spin density of the run without spin–orbit coupling. It leaves out each atom's field on itself, taking an atom to be all the points that lie nearest to it. With touching spheres as the atoms, it would be −0.058 meV per magnetic atom, in place of −0.059.", "In its projected form, r²SCAN sees the spin density only along the direction that is being tested, so a tilt of the spins away from that direction has no exchange field.", "The finest k-mesh has 3,456 points. The directions' energies are summed on it by tetrahedra, which have no smearing but converge more slowly with the k-mesh. The density, the spin and orbital moments and the elements' shares have a Gaussian smearing of 0.1 eV. The PAW data and the cutoff, of 528 eV, are the defaults of the DFT code."]}, "run_times": {"this_property": ["r²SCAN single point (8 atoms, 432 k-points, spin-polarised): 20 s on 4 vCPUs (Intel Xeon).", "NumPy and SciPy, dipolar sum over the spin density: 4 s on 4 vCPUs (Intel Xeon).", "r²SCAN single point with force-theorem magnetic anisotropy, continued from the converged state (8 atoms, 432 k-points, 3,456-point k-mesh for the non-self-consistent bands, spin-polarised): 3.3 min on 4 vCPUs (Intel Xeon).", "Together these used 15 vCPU-minutes."]}}